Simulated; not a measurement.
{"formula": "Ba6Gd2W3O18", "space_group": "R-3m", "property": "relaxed structure and formation energy", "method": {"name": "r²SCAN", "program": "dft", "known_error": "On oxides and halides in our tests, it missed measured formation enthalpies by 0.07 eV per atom and volumes by 1% on average. Its competing phases and elements may have used any of our builds. Put on one zero, their energies agreed within 0.13 meV per atom in nine of ten, but about one magnetic run in fifty ended in another state."}, "notes": ["A learned potential took the relaxation's first steps, and DFT finished it. No distortion of lower symmetry was looked for, except any that an order of spins or orbitals brings, so the crystal may be unstable against one.", "The values with spin–orbit coupling rest on a further run, with no atom moved and the spins started along c. All the others leave it out.", "The hull is built from a list of measured and predicted phases of these elements, in the same method. Most of those were relaxed by a learned potential and then loosely by DFT, which in a few left the potential's cell as it was.", "In our tests the cohesive energies of 22 transition metals missed by 0.4 eV per atom on average, and a compound carries its elements' errors in proportion.", "A label such as Ba1 counts that element's sites, in the structure's order.", "The formation energy is relative to bcc Ba, ferromagnetic hcp Gd, bcc W and O₂ molecules.", "Our list of phases has no other structure of this formula, so none was compared.", "In a wide-gap oxide of Ti, V, Nb, Ta, Mo or W, the gap in r²SCAN is typically 0 to 15% below the measured edge of absorption, by our tests.", "r²SCAN can choose the wrong magnetic order, or give one to a crystal that really has none."], "caution": "Some of these results are doubtful; see the notes after them.", "values": {"formation_energy_eV_per_atom": -3.097, "energy_above_hull_meV_per_atom": 0, "cohesive_energy_eV_per_atom": 6.38, "band_gap_eV": 3.04, "gap_is_direct": false, "least_direct_gap_eV": 3.11, "density_g_per_cm3": 7.52, "volume_Å3_per_atom": 15.05, "magnetic_order": "ferromagnetic", "kind_of_order_is_decided_in_this_method": false, "net_moment_μB_per_formula_unit": 14.0, "formation_energy_with_spin_orbit_eV_per_atom": -3.091, "band_gap_with_spin_orbit_eV": 2.98, "dimensions_of_bonding": 3, "is_polar": false, "nearest_neighbours_Å": {"W–O": 1.84, "Gd–O": 2.21, "Ba–O": 2.74}, "neighbours": {"Ba1 and Ba3": "12 O at 2.74 to 3.15 Å [BaO₁₂ cuboctahedron]", "Ba2": "12 O (3 at 2.82, 6 at 2.99 and 3 at 3.21 Å) [BaO₁₂ anticuboctahedron]", "Gd": "6 O (3 at 2.21 and 3 at 2.32 Å) [GdO₆ octahedron, angles 87 to 94°]", "W1 and W2": "6 O at 1.84 to 2.03 Å [WO₆ octahedron, uneven bonds, angles 83 to 99°]", "O1 and O2": "1 W at 1.92 to 2.03 Å, 1 Gd at 2.21 to 2.32 Å and 4 Ba at 2.84 to 3.21 Å", "O3": "1 W at 1.84 Å and 4 Ba (1 at 2.74, 1 at 2.82 and 2 at 2.99 Å)"}, "shortest_distances_of_other_pairs_Å": {"Ba–W": 3.62, "Ba–Gd": 3.62, "Ba–Ba": 3.84}, "lowest_mixture_of_other_formulas": [{"formula": "Ba2WO5", "space_group": "Pnma", "share_of_atoms": 0.828, "formation_energy_eV_per_atom": -2.951, "structure_is_from": "the Materials Project"}, {"formula": "Gd2O3", "space_group": "Ia-3", "share_of_atoms": 0.172, "formation_energy_eV_per_atom": -3.722, "structure_is_from": "the Materials Project"}], "energy_above_that_mixture_meV_per_atom": -13}, "structure": {"cell": {"a": 5.922, "c": 43.114}, "sites": [["Ba", "6c", 0, 0, 0.0889], ["Ba", "6c", 0, 0, 0.1869], ["Ba", "6c", 0, 0, 0.364], ["Gd", "6c", 0, 0, 0.2749], ["W", "3a", 0, 0, 0], ["W", "6c", 0, 0, 0.4496], ["O", "18h", 0.1516, 0.8484, 0.4192], ["O", "18h", 0.1537, 0.8463, 0.9745], ["O", "18h", 0.1578, 0.8422, 0.5299]], "relaxed_in": "r²SCAN", "before_relaxation": {"source": "a guess, made by putting other elements into another crystal's structure, and relaxing or resizing it with learned potentials", "space_group": "R-3m", "cell": {"a": 5.922, "c": 43.201}, "sites": [["Ba", "6c", 0, 0, 0.089], ["Ba", "6c", 0, 0, 0.1865], ["Ba", "6c", 0, 0, 0.3638], ["Gd", "6c", 0, 0, 0.275], ["W", "3a", 0, 0, 0], ["W", "6c", 0, 0, 0.4493], ["O", "18h", 0.1516, 0.8484, 0.419], ["O", "18h", 0.1544, 0.8456, 0.9745], ["O", "18h", 0.1583, 0.8417, 0.53]]}}, "notes_on_the_results": {"notes": ["The lowest orders that were compared lie within 1 meV per magnetic atom of each other, so in this method the crystal would order only below about 10 K, if at all, unless other pairs of spins couple more strongly.", "Through its 12 O, Ba1 shares faces with 7 Ba, 3 Gd and 4 W, and corners with 9 Ba. Through its 12 O, Ba2 shares faces with 7 Ba, 1 Gd and 3 W, and corners with 9 Ba and 3 W. Through its 12 O, Ba3 shares faces with 6 Ba, 4 Gd and 4 W, and corners with 12 Ba. Through its 6 O, Gd shares faces with 8 Ba, and corners with 6 W. Through its 6 O, W1 shares faces with 8 Ba, and corners with 6 Gd. Through its 6 O, W2 shares faces with 7 Ba, and corners with 3 Ba and 3 Gd.", "The relaxed crystal is itself among the listed phases, one built by analogy with a form of Ba₆Lu₂W₃O₁₈.", "The magnetic order is undecided, since the lowest states are too close to rank with confidence.", "The gap depends on the order: in r²SCAN and on the same k-points, another state, with opposed spins and no net moment, has a gap that is 0.08 eV wider.", "The band gap is indirect, from Γ to the zone-boundary point k = (0.5, 0, 0.5). Both edges of the gap belong to the majority spin. The least direct gap within one spin lies at Γ. Here k is in the reciprocal axes of the conventional cell."]}, "run_times": {"relaxation_and_ground_state": ["The learned potential PET-OMat, first guess at the structure, which DFT may not use (29 atoms): 9 s on 4 vCPUs (Intel Xeon).", "r²SCAN single point, 4 runs (29 atoms, spin-polarised): from 15 s (25 k-points, light settings) to 32 s (25 k-points) on 4 vCPUs, summing to 88 s.", "r²SCAN single point, 8 runs (spin-polarised): from 12 s to 46 s (both of those: 58 atoms, 16 k-points, light settings) on 16 vCPUs, summing to 3.7 min.", "r²SCAN relaxation (29 atoms, 25 k-points, spin-polarised, 8 steps): 20 s on 16 vCPUs (Intel Xeon).", "r²SCAN single point with band energies, 3 runs (29 atoms, spin-polarised): from 16 s (16 k-points, bands at 10 k-points) to 52 s (100 k-points, bands at 44 k-points) on 16 vCPUs (Intel Xeon), summing to 1.8 min.", "r²SCAN+SOC single point with band energies (29 atoms, 16 k-points, bands at 10 k-points): 34 s on 16 vCPUs (Intel Xeon).", "Together these used 1.8 vCPU-hours."]}}